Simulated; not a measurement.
{"formula": "Ca2AlRuO6", "space_group": "C2/m", "property": "dielectric response", "method": {"name": "r²SCAN finite displacements for the vibrations and the Born charges, by forces and Berry phases, and HSE06 perturbation theory for the electronic permittivity, at 0 K, in its magnetic order", "program": "dft", "known_error": "In our tests of this method on magnetic insulators in which HSE06 gave a value, most of them with a U, the electronic permittivity was typically 5% from the measured one (12 crystals, whose mean errors reached 10%), and the static one typically 7% (15, many measured at room temperature, whose mean errors reached 21%), but no tested crystal had a moment on a 4d or 5d metal."}, "notes": ["Perturbation theory here doesn't take r²SCAN with spin, so the electronic permittivity is HSE06's, on the same structure.", "The indices and the reflectance, at normal incidence, hold well below the gap and above the vibrations, and the polarisability is by Clausius and Mossotti's relation. A single permittivity is a mean over directions, and the single index and the reflectance follow from the mean electronic permittivity. The principal indices are listed lowest first, and the birefringence is their spread.", "Tensors have x along a and y in the plane of a and b, and a Born tensor is that of the atom at its site's listed position, with a row for each direction of the field. An element's sites are numbered in the structure's order.", "The listed frequencies are harmonic, at Γ and transverse, with each degenerate set given once. Stability away from Γ wasn't calculated.", "The remaining notes are on the crystal's structure and ground state.", "r²SCAN can choose the wrong magnetic order, or give one to a crystal that really has none."], "caution": "Some of these results are doubtful; see the notes after them.", "values": {"static_permittivity": 22.3, "electronic_permittivity": 5.16, "ionic_permittivity": 17.1, "refractive_index": 2.27, "principal_refractive_indices": [2.263, 2.274, 2.279], "birefringence": 0.016, "reflectance_below_the_gap": 0.151, "electronic_polarisability_Å3_per_formula_unit": 14.9, "static_permittivity_tensor": [[19.7, 0, 2.0], [0, 27.3, 0], [2.0, 0, 19.9]], "electronic_permittivity_tensor": [[5.13, 0, 0.03], [0, 5.17, 0], [0.03, 0, 5.18]], "born_charges_e": [{"site": "Ca", "mean": 2.47, "tensor": [[2.43, 0, -0.24], [0, 2.46, 0], [0.09, 0, 2.53]]}, {"site": "Al", "mean": 4.58, "tensor": [[4.59, 0, 0.77], [0, 4.62, 0], [-0.8, 0, 4.55]]}, {"site": "Ru", "mean": 5.72, "tensor": [[5.67, 0, -0.21], [0, 5.62, 0], [0.31, 0, 5.87]]}, {"site": "O1", "mean": -2.55, "tensor": [[-3.71, 0, -0.77], [0, -1.7, 0], [-0.77, 0, -2.23]]}, {"site": "O2", "mean": -2.54, "tensor": [[-1.92, -0.42, 0.36], [-0.39, -2.94, 1.11], [0.46, 0.96, -2.75]]}], "infrared_active_frequencies_cm-1": [158, 201, 244, 284, 311, 334, 342, 351, 384, 430, 437, 446, 633, 634, 669], "permittivity_that_each_adds": [4.15, 1.93, 0.61, 0.0, 0.44, 2.83, 1.95, 2.2, 0.56, 0.25, 0.43, 0.27, 0.58, 0.51, 0.41], "other_optical_frequencies_cm-1": [85, 107, 205, 211, 226, 290, 430, 450, 475, 578, 582, 815], "highest_polar_longitudinal_frequency_cm-1": 820}, "structure": {"cell": {"a": 9.217, "b": 5.326, "c": 5.368, "beta": 125.58}, "sites": [["Ca", "4i", 0.2506, 0, 0.76], ["Al", "2a", 0, 0, 0], ["Ru", "2d", 0, 0.5, 0.5], ["O", "4i", 0.2467, 0, 0.3251], ["O", "8j", 0.0424, 0.2467, 0.7958]], "relaxed_in": "r²SCAN", "starting_structure": "a calculated one from the Alexandria database"}, "ground_state": {"method": "r²SCAN", "program": "dft", "energy_above_hull_meV_per_atom": 0, "magnetic_order": "antiferromagnetic"}, "notes_on_the_results": {"notes": ["Of the 17.1 that the ions add to the mean permittivity, 4.15 comes from the vibration at 158 cm⁻¹ (kinetic energy 62% Ca and 31% O), 2.83 from that at 334 cm⁻¹ (52% O, 24% Ru and 23% Al) and 2.20 from that at 351 cm⁻¹ (67% O, 18% Ru and 15% Al). The polar vibrations' mean frequency, weighted by what each adds and taken over inverse squares, is 238 cm⁻¹.", "The lowest optical vibration's kinetic energy is 100% O, and the highest one's 100% O.", "Where the gap without exact exchange is narrow or closed, as it is here, HSE06's electronic permittivity can be far off.", "The structure's symmetry forbids piezoelectricity.", "For comparison, the crystal was relaxed again and calculated wholly in PBEsol, with a U of 3.5 eV on Ru. Its volume there is 0.7% smaller. Its gap on the k-mesh is then 1.24 eV. That gives a mean electronic permittivity of 7.04 and a static one of 24.2, with the lowest vibration at 94 cm⁻¹. That relaxation, and any run in PBEsol with phonons or Berry phases, count in this record's times, but not in its values.", "The remaining notes are on the crystal's structure and ground state.", "In rougher runs, whose k-points may differ, another magnetic order lies only 1.7 meV per Ru above the one that is given, and has a gap in r²SCAN that is about 0.4 eV narrower.", "Without a U, the gap in r²SCAN of a compound with moments on an open d shell can be several times too narrow.", "The ground state leaves out spin–orbit coupling, which is strong on Ru, and can change or remove the moments, and with them the order and any gap."]}, "run_times": {"this_property": ["r²SCAN finite-difference Γ-point phonons with their ground state (40 atoms, 60 k-points, spin-polarised): 18 min on 16 vCPUs (Intel Xeon).", "r²SCAN single point with Berry-phase polarisation, 31 runs (40 atoms, 5×5×5 k-mesh, spin-polarised): 23 s to 3.9 min each on 16 vCPUs, summing to 59 min.", "HSE06 single point (40 atoms, 16 k-points, spin-polarised): 51 s on 16 vCPUs (AMD EPYC).", "HSE06 DFPT permittivity and Born charges with their ground state (40 atoms, 16 k-points, further k-points of its own for the field's response, spin-polarised): 8.0 min on 32 vCPUs (AMD EPYC).", "PBEsol+U single point, 2 runs (40 atoms, spin-polarised): 11 s (3×3×3 k-mesh) and 26 s (100 k-points) on 16 vCPUs.", "PBEsol+U relaxation (40 atoms, 3×3×3 k-mesh, spin-polarised, 6 steps): 19 s on 16 vCPUs (AMD EPYC).", "PBEsol+U single point with band energies, 2 runs (40 atoms, 100 k-points, spin-polarised): 47 s (bands at 44 k-points) and 50 s (bands at 31 k-points) on 16 vCPUs (AMD EPYC).", "PBEsol+U DFPT Γ-point phonons, permittivity and Born charges with their ground state (40 atoms, 60 k-points, further k-points of its own for the field's response, spin-polarised): 13 min on 16 vCPUs (Intel Xeon).", "Together these used 29 vCPU-hours."]}}